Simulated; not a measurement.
{"formula": "BaGa2O4", "space_group": "Cc", "property": "elastic stiffness", "method": {"name": "r²SCAN, from the stresses under strains of about 1% with the atoms relaxed, at 0 K", "program": "dft", "known_error": "In our tests of r²SCAN on semiconductors and insulators without moments, the bulk modulus was typically 6% from the measured one (167 crystals), and the shear modulus 4%, mostly too high (57)."}, "notes": ["The constants are the independent ones, in Voigt's notation, with x along a and y in the plane of a and b.", "The first three moduli are a polycrystal's, as Hill's means of Reuss's and Voigt's bounds, and they give the sound speeds and the Debye temperature. The hydrostatic bulk modulus is a single crystal's, in the limit of zero pressure. The minimum conductivity is Cahill's estimate of what vibrations alone would carry in the same solid fully disordered, at high temperature, and isn't the crystal's.", "An elastically stable crystal can still have unstable vibrations.", "The remaining notes are on the crystal's structure and ground state.", "The gap in r²SCAN is typically 20 to 30% too narrow, by our tests."], "caution": "Some of these results are doubtful; see the notes after them.", "structure": {"cell": {"a": 7.554, "b": 13.227, "c": 5.887, "beta": 129.23}, "sites": [["Ba", "4a", 0, 0.1265, 0], ["Ga", "4a", 0.113, 0.4338, 0.7511], ["Ga", "4a", 0.3216, 0.2206, 0.8103], ["O", "4a", 0.1031, 0.2457, 0.4134], ["O", "4a", 0.2318, 0.4835, 0.5756], ["O", "4a", 0.2293, 0.3115, 0.9551], ["O", "4a", 0.3121, 0.0928, 0.9348]], "relaxed_in": "r²SCAN", "starting_structure": "a calculated one from the Alexandria database"}, "values": {"bulk_modulus_GPa": 43.5, "shear_modulus_GPa": 18.2, "young_modulus_GPa": 47.8, "poisson_ratio": 0.32, "elastically_stable": true, "elastic_constants_GPa": {"C11": 89.3, "C12": 45.0, "C13": 74.9, "C22": 45.8, "C23": 22.8, "C33": 92.9, "C44": 37.0, "C55": 40.8, "C66": 23.4, "C15": -12.1, "C25": -5.6, "C35": -8.9, "C46": -4.8}, "density_g_per_cm3": 4.97, "hydrostatic_bulk_modulus_GPa": 29.9, "bulk_modulus_bounds_GPa": [29.9, 57.0], "shear_modulus_bounds_GPa": [10.4, 25.9], "universal_anisotropy_index": 8.4, "bulk_over_shear_modulus": 2.39, "young_moduli_along_x_y_z_GPa": [11.1, 15.7, 20.4], "linear_compressibilities_along_x_y_z_per_TPa": [-26.6, 36.5, 23.4], "longitudinal_sound_speed_km_per_s": 3.69, "transverse_sound_speed_km_per_s": 1.91, "mean_sound_speed_km_per_s": 2.14, "debye_temperature_K": 251, "minimum_lattice_thermal_conductivity_W_per_m_K": 0.65}, "ground_state": {"method": "r²SCAN", "program": "dft", "energy_above_hull_meV_per_atom": 58, "magnetic_order": "none"}, "notes_on_the_results": {"notes": ["The crystal is so anisotropic that its polycrystal's moduli are only a rough guide.", "The remaining notes are on the crystal's structure and ground state.", "The crystal lies 58 meV per atom above another structure of this formula, one built by analogy with a form of BaFe₂O₄, in space group Cmc2_1."]}, "run_times": {"this_property": ["r²SCAN relaxation in a fixed cell for the elastic constants, 9 runs (14 atoms, 90 k-points): from 13 s to 27 s (both of those: 5 steps) on 16 vCPUs (AMD EPYC), summing to 2.9 min."]}}